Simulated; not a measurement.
{"formula": "Tl2TiBr2F4", "space_group": "I4/mmm", "property": "spin–orbit splittings at the band edges", "method": {"name": "r²SCAN with spin–orbit coupling", "program": "dft", "known_error": "In our tests on 11 semiconductors with no atom heavier than tellurium, r²SCAN's split-off energies were typically 5% under the measured ones (in Carrier and Wei, arXiv:cond-mat/0403409), while its gaps are usually too narrow, and its spin splittings have had only one test against measurement (Sakano et al., arXiv:1205.3005)."}, "notes": ["The bands, and so the gap, were made self-consistent with spin–orbit coupling, with no atom moved.", "The crystal has an inversion, which with time reversal keeps every level twofold, so no band's spins are split.", "Coordinates of k are in the reciprocal axes of the conventional cell.", "The remaining notes are on the crystal's structure and ground state.", "The gap of a halide in r²SCAN is typically 25 to 35% too narrow, by our tests."], "structure": {"cell": {"a": 6.704, "c": 8.919}, "sites": [["Tl", "4d", 0, 0.5, 0.25], ["Ti", "2a", 0, 0, 0], ["Br", "4e", 0, 0, 0.2881], ["F", "8h", 0.1949, 0.1949, 0]], "relaxed_in": "r²SCAN", "starting_structure": "a calculated one from the Alexandria database"}, "values": {"r²SCAN_gap_without_the_coupling_eV": 2.4, "r²SCAN_gap_with_the_coupling_eV": 2.38, "valence_top_at": "zone-boundary point k = (0.5, 0.5, 0)", "conduction_bottom_at": "Γ", "valence_spin_splitting_meV": 0, "valence_spin_splitting_coefficient_α_eV_Å": 0, "conduction_spin_splitting_meV": 0, "conduction_spin_splitting_coefficient_α_eV_Å": 0}, "ground_state": {"method": "r²SCAN", "program": "dft", "energy_above_hull_meV_per_atom": 59, "magnetic_order": "none"}, "notes_on_the_results": {"notes": ["Without the coupling, neither edge is a threefold level that lies clear of the other bands, so no split-off energy is given."]}, "run_times": {"this_property": ["r²SCAN+SOC single point with band energies (9 atoms, 75 k-points, with a search for the band edges over many further k-points): 13 s on 16 vCPUs (Intel Xeon)."]}}